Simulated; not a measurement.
{"formula": "Ba2Ir5B4", "space_group": "Fmmm", "property": "relaxed structure and formation energy", "method": {"name": "r²SCAN", "program": "our DFT code", "known_error": "On alloys and other crystals with few anions or none in our tests, it missed measured formation enthalpies by 0.05 eV per atom and volumes by 1.5% on average. Its competing phases and elements may have used any of our builds. Put on one zero, their energies agreed within 0.13 meV per atom in nine of ten, but about one magnetic run in fifty ended in another state."}, "notes": ["A learned potential took the relaxation's first steps, and DFT finished it. No distortion of lower symmetry was looked for, except any that an order of spins or orbitals brings, so the crystal may be unstable against one.", "The values with spin–orbit coupling rest on a further run, with no atom moved. All the others leave it out. In our tests on six compounds, our DFT code and VASP differed by 0.01 eV per atom on average in the coupling's effect on the formation energy.", "The hull is built from a list of measured and predicted phases of these elements, in the same method. Most of those were relaxed by a learned potential and then loosely by DFT, which in a few left the potential's cell as it was.", "In our tests the cohesive energies of 22 transition metals missed by 0.4 eV per atom on average, and a compound carries its elements' errors in proportion.", "The states at the Fermi level are averaged over about 0.1 eV.", "A label such as Ir1 counts that element's sites, in the structure's order.", "The formation energy is relative to bcc Ba, fcc Ir and α-rhombohedral B.", "Our list of phases has no other structure of this formula, so none was compared."], "structure": {"cell": {"a": 5.639, "b": 10.473, "c": 11.314}, "sites": [["Ba", "8i", 0, 0, 0.3555], ["Ir", "4a", 0, 0, 0], ["Ir", "8e", 0.25, 0.25, 0], ["Ir", "8f", 0.25, 0.25, 0.25], ["B", "16m", 0, 0.1669, 0.1268]], "relaxed_in": "r²SCAN", "before_relaxation": {"source": "a calculated one, made by putting other elements into a structure from the Materials Project or the Crystallography Open Database and relaxing it with the learned potential PET-OMat", "space_group": "Fmmm", "cell": {"a": 5.684, "b": 10.601, "c": 11.378}, "sites": [["Ba", "8i", 0, 0, 0.3535], ["Ir", "4a", 0, 0, 0], ["Ir", "8e", 0.25, 0.25, 0], ["Ir", "8f", 0.25, 0.25, 0.25], ["B", "16m", 0, 0.1698, 0.1259]]}}, "values": {"formation_energy_eV_per_atom": -0.539, "energy_above_hull_meV_per_atom": 11, "cohesive_energy_eV_per_atom": 6.4, "band_gap_eV": 0.0, "states_at_fermi_level_per_eV_per_atom": 0.36, "unenhanced_sommerfeld_coefficient_mJ_per_K2_per_mol_of_atoms": 0.86, "density_g_per_cm3": 12.71, "volume_Å3_per_atom": 15.19, "magnetic_order": "none", "formation_energy_with_spin_orbit_eV_per_atom": -0.52, "band_gap_with_spin_orbit_eV": 0.0, "states_at_fermi_level_with_spin_orbit_per_eV_per_atom": 0.38, "dimensions_of_bonding": 3, "is_polar": false, "nearest_neighbours_Å": {"Ir–B": 2.17, "Ba–B": 3.12}, "neighbours": {"Ba": "8 B (2 at 3.12, 4 at 3.32 and 2 at 3.49 Å), 10 Ir (4 at 3.20, 2 at 3.26 and 4 at 3.39 Å) and 3 Ba (1 at 3.27 and 2 at 3.69 Å)", "Ir1": "4 B at 2.26 Å, 4 Ir at 2.97 Å and 4 Ba at 3.26 Å", "Ir2": "4 B at 2.19 Å, 6 Ir (2 at 2.82, 2 at 2.83 and 2 at 2.97 Å) and 4 Ba at 3.39 Å", "Ir3": "4 B at 2.17 Å, 4 Ir (2 at 2.82 and 2 at 2.83 Å) and 4 Ba at 3.20 Å", "B": "5 Ir (2 at 2.17, 2 at 2.19 and 1 at 2.26 Å) and 3 Ba (1 at 3.12 and 2 at 3.32 Å)"}, "lowest_mixture_of_other_formulas": [{"formula": "BaIr2B2", "space_group": "Fddd", "share_of_atoms": 0.909, "formation_energy_eV_per_atom": -0.605, "structure_is_by_analogy": true}, {"formula": "Ir", "share_of_atoms": 0.091}], "energy_above_that_mixture_meV_per_atom": 11}, "repeats": [{"of": "relaxation and ground state", "report": ["VASP relaxed Ba₂Ir₅B₄ again in r²SCAN, from our DFT code's structure but with its own starting spins, with VASP's own PAW files and energies of the elements. Our DFT code's values are in brackets.", "It has space group Fmmm, with a = 5.640 Å (5.639 Å), b = 10.470 Å (10.473 Å), c = 11.319 Å (11.314 Å), and no atom shifted by more than 0.002 Å within the cell.", "Formation energy: −0.541 eV per atom (−0.539).", "Volume: 15.19 Å³ per atom (15.19).", "Gap: 0.00 eV (0.00)."], "run_times": {"this_calculation": ["The learned potential PET-OMat, finite-difference Hessian to precondition DFT's relaxation (11 atoms): 10 s on 4 vCPUs (Intel Xeon)."]}}], "notes_on_the_results": {"notes": ["The relaxed crystal is itself among the listed phases, one from Alexandria.", "No lower state came from starting with parallel spins."]}, "run_times": {"relaxation_and_ground_state": ["The learned potential PET-MAD, first guess at the structure, which DFT may not use (11 atoms): 10 s on 4 vCPUs (AMD EPYC).", "Our DFT code, r²SCAN single point, 4 runs (11 atoms): from 12 s (240 k-points, light settings) to 24 s (240 k-points, spin-polarised, light settings) on 4 vCPUs, summing to 71 s.", "Our DFT code, r²SCAN single point (11 atoms, 640 k-points): 7 s on 16 vCPUs (AMD EPYC).", "Our DFT code, r²SCAN relaxation (11 atoms, 240 k-points, 5 steps): 12 s on 16 vCPUs (AMD EPYC).", "Our DFT code, r²SCAN single point with band energies (11 atoms, 256 k-points, bands at 258 k-points): 22 s on 4 vCPUs (Intel Xeon 6975P-C).", "Our DFT code, r²SCAN single point with density of states (11 atoms, 5×5×5 k-mesh, 10×10×10 k-mesh for the density of states): 19 s on 4 vCPUs (AMD EPYC).", "Our DFT code, r²SCAN+SOC single point with density of states (11 atoms, 5×5×5 k-mesh, 10×10×10 k-mesh for the density of states): 88 s on 4 vCPUs (AMD EPYC).", "Together these used 19 vCPU-minutes."]}}